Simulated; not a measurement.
{"formula": "Sc3AlO6", "space_group": "Cmc2_1", "property": "band gap", "method": {"name": "HSE06, without phonons or spin–orbit coupling, but for the values that name the coupling", "program": "dft"}, "notes": ["Coordinates of k are in the reciprocal axes of the conventional cell."], "caution": "The crystal's structure or ground state is in some doubt; see the notes after the results.", "structure": {"cell": {"a": 8.264, "b": 10.385, "c": 5.065}, "sites": [["Sc", "4a", 0, 0.1003, 0], ["Sc", "8b", 0.192, 0.3962, 0.0557], ["Al", "4a", 0, 0.3023, 0.585], ["O", "4a", 0, 0.2861, 0.2408], ["O", "4a", 0, 0.4574, 0.7288], ["O", "8b", 0.1595, 0.2305, 0.7631], ["O", "8b", 0.1618, 0.0227, 0.2779]], "relaxed_in": "r²SCAN", "starting_structure": "a calculated one from the Alexandria database"}, "values": {"band_gap_eV": 5.99, "gap_type": "direct", "valence_top_at": "zone-boundary point k = (0, 1, 0)", "conduction_bottom_at": "zone-boundary point k = (0, 1, 0)", "least_direct_gap_eV": 5.99, "band_gap_with_spin_orbit_eV": 5.99}, "ground_state": {"method": "r²SCAN", "program": "dft", "energy_above_hull_meV_per_atom": 73, "band_gap_eV": 4.7, "magnetic_order": "none"}, "notes_on_the_results": {"notes": ["The valence bands are as high at a point near k = (0.17, 1, 0), to within 0.01 eV.", "Spin–orbit coupling doesn't change the gap in r²SCAN on this structure, and so is taken not to change HSE06's.", "The remaining notes are on the crystal's structure and ground state.", "The crystal lies 73 meV per atom above another structure of this formula, one from Alexandria in space group R-3."], "on_the_method": {"known_error": "In our tests on crystals other than halides to which it gave 4 to 6 eV, HSE06 missed 14 measured band gaps by 0.4 eV on average, nearly always too narrow, and 28 edges of absorption by as much, either way."}}, "run_times": {"this_property": ["HSE06 single point with band energies (20 atoms, 36 k-points, bands at 6 k-points): 40 s on 16 vCPUs (AMD EPYC).", "r²SCAN+SOC single point with band energies (20 atoms, 48 k-points, with a search for the band edges over many further k-points): 41 s on 16 vCPUs (AMD EPYC).", "Together these used 22 vCPU-minutes.", "Of these, the runs added for a study of the band edges with spin–orbit coupling (methods run: r²SCAN+SOC) used 11 vCPU-minutes.", "A calculation may also rest on runs that weren't added for it."]}}